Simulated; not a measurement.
{"formula": "ZrRh4Zn3", "space_group": "P4/mmm", "property": "Bader charges", "method": {"name": "r²SCAN, with Bader's analysis of the density", "program": "our DFT code", "known_error": "In our tests on over 100 crystals, our DFT code's and VASP's mean charges of an element differed by 0.01 e in the median, and by about 0.3 e at most, in perchlorates, where our DFT code's match a calculation with all the electrons."}, "notes": ["Sites are numbered by element in the order of the structure's list, and are given only where an element's atoms differ by 0.05 e or more.", "A Bader charge is not an oxidation state: in a salt it's usually smaller, and in an alloy it also counts how the atoms share the space.", "Our own script averages the atoms' charges, and gives any maximum of the density on a bond between two like atoms of a non-metal or metalloid to those atoms.", "Electrons between the atoms, as in an electride, count as an atom's unless the density has a maximum there."], "structure": {"cell": {"a": 4.313, "c": 6.137}, "sites": [["Zr", "1a", 0, 0, 0], ["Rh", "4i", 0, 0.5, 0.2619], ["Zn", "1b", 0, 0, 0.5], ["Zn", "1c", 0.5, 0.5, 0], ["Zn", "1d", 0.5, 0.5, 0.5]], "relaxed_in": "r²SCAN", "starting_structure": "a calculated one from the Open Quantum Materials Database"}, "values": {"mean_charges_e": {"Zr": 1.72, "Rh": -0.71, "Zn": 0.37}, "charges_of_unlike_sites_e": {"Zn1": 0.39, "Zn2": 0.3, "Zn3": 0.43}, "mean_basin_volumes_Å3": {"Zr": 11.8, "Rh": 17.2, "Zn": 11.1}}, "ground_state": {"method": "r²SCAN", "program": "our DFT code", "energy_above_hull_meV_per_atom": 0, "magnetic_order": "none"}, "run_times": {"this_property": ["Our DFT code, r²SCAN single point with Bader charges (8 atoms, 768 k-points): 20 s on 4 vCPUs (AMD EPYC)."]}}